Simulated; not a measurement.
{"subject": "Diffusion of one Mg adatom at a B step (with a triangular microfacet) of Pt(111)", "series": ["Adatoms at a B step (with a triangular microfacet) of Pt(111), in which the adatom changes", "Mg adatoms at a B step (with a triangular microfacet) of metals' close-packed faces, in which the substrate's metal changes"], "substrate": "The cell has Pt₉₆ and one adatom, in 11.08 × 13.00 Å at 90°, and is 25.1 Å high. It was cut from the fcc crystal (a = 3.918 Å in PBEsol), with close-packed rows along x, and its lowest 48 atoms are held. The slab is the vicinal (3 3 2) face, whose straight steps have no kinks and lie only five or six rows apart. The clean slab was relaxed in each semilocal method, also from one random shake, which found nothing lower by over 0.02 eV. No other reconstruction was tried, whatever the real face does.", "method": {"PBEsol": "Plane-wave PAW in the DFT code, with a cutoff of 420 eV (the middle of a smooth one), 3 × 3 k-points centred on Γ, Gaussian smearing of 0.15 eV extrapolated to zero, and a dipole correction. Sites and saddles were run without spin, unless a test of each found a lower magnetic state. Each site and saddle is converged to 0.03 eV/Å on DFT's own forces, and each saddle's DFT curvature along its path is negative or nearly zero, unless a doubt says otherwise. Forces had an SCF tolerance of 1e-6 eV an atom, which is looser than the default. Each energy had the default, and the program's search for lower electronic states. In a magnetic slab that search keeps the order of the slab's moments.", "r²SCAN+rVV10": "Converged in the same way at its own lattice constant (+0.2%), with a cutoff of 570 eV. Its points began at PBEsol's, and it had no search of its own for other sites or paths.", "RPBE": "Converged in the same way at its own lattice constant (+1.9%), with a cutoff of 420 eV. Its points began at PBEsol's, and it had no search of its own for other sites or paths.", "search": "The learned potential PET-MAD-S v1.6.0 and then PET-OMAD-S v1.0.0, corrected to this case's 30 PBEsol points, proposed the structures. From 18 unlike places it found 6 sites and traced 4 paths between sites, and 3 exchanges with one surface atom, of which DFT followed the lowest if it came within about 0.6 eV of the hops. Every energy here is DFT's, but which sites a saddle joins, and the stability of each point in other directions, rest on that corrected potential.", "left_out": "The energies have no zero-point or thermal part, and no spin–orbit coupling. The cell is neutral, and the surface has no defects but those named."}, "known_errors": ["Against 5 measured barriers along steps, r²SCAN+rVV10's median error is 35% (0.27 eV), and against 10 measured Ehrlich–Schwoebel barriers it is 0.15 eV (120% of their mean size), with 0.68 eV the worst. PBEsol's are 39% and 136%, and RPBE's 30% and 98%. Always guessing the median measured value would err by 18% and 0.05 eV (44%), so both miss our marks. It was noticed afterwards that one measured descent probably counts from a trap at the step's brink. Counted so, r²SCAN+rVV10's median error falls to 0.10 eV (85%), which still misses. Real steps have kinks, at which descent can be easier. On flat faces, mostly of metals, r²SCAN+rVV10's barriers have a median error of 26% against 87 measurements, which misses our mark of 20%.", "Against 26 measured adsorption energies of metal atoms, nearly all on metals, r²SCAN+rVV10's median error is 26% (0.53 eV; always guessing the measured median gives 15%), and it binds too strongly in 21. That misses our mark of 10%.", "A harder search from other starts, begun on another potential, was made for 7 random cases of this sort (1 slower one had not ended, and may do worse). It changed none of 27 barriers by over 0.03 eV, and 1 more had a value in only one of the searches. Rearranged structures are only met by chance, and it met one over 0.1 eV below the usual search's lowest in none of those cases.", "In 4 random cases at steps, one more layer with a finer k-mesh and more vacuum changed barriers by a mean of 0.02 eV (4% of their mean size) and at most 0.05 eV, and adsorption energies by a mean of 0.01 eV (1% or less of their mean size) and at most 0.01 eV. It changed one case's Ehrlich–Schwoebel barriers by more, from +0.09 to -0.06 eV by a hop, and from -0.07 to -0.16 by exchange. Wider terraces weren't tried. "], "meanings": "An adsorption energy is from the clean slab and the free atom, and is negative where the atom binds. The terrace's hop runs along the step, between the first and second rows behind the edge's own. A barrier for descending counts from the lowest site at the brink, or from the terrace's if the brink has none. An Ehrlich–Schwoebel barrier is the descent's saddle less that of the terrace's hop. In an exchange the adatom takes the place of an atom of the edge, and pushes it out to the step's foot. Exchange on the terrace and along the foot isn't covered, though on some (100) faces it is the terrace's easier move.", "doubts": ["Some of these results are doubtful; see the notes after them."], "energies_eV": {"barrier for hopping on the terrace": {"PBEsol": 0.13, "r²SCAN+rVV10": 0.147, "RPBE": 0.125}, "barrier for hopping along the step's foot": {"PBEsol": 0.237, "r²SCAN+rVV10": 0.231, "RPBE": 0.21}, "barrier for descending by a hop": {"PBEsol": 0.471, "r²SCAN+rVV10": 0.512, "RPBE": 0.427}, "Ehrlich–Schwoebel barrier, by a hop": {"PBEsol": 0.412, "r²SCAN+rVV10": 0.455, "RPBE": 0.375}, "barrier for descending by exchange": {"PBEsol": 0.84, "r²SCAN+rVV10": 0.755, "RPBE": 0.673}, "Ehrlich–Schwoebel barrier, by exchange": {"PBEsol": 0.781, "r²SCAN+rVV10": 0.697, "RPBE": 0.621}, "energy at the step's foot, from the terrace": {"PBEsol": -0.7, "r²SCAN+rVV10": -0.688, "RPBE": -0.613}, "adsorption energy at the step's foot": {"PBEsol": -3.89, "r²SCAN+rVV10": -4.093, "RPBE": -3.174}}, "agreement_between_methods": ["The barrier for hopping along the step's foot spans 0.027 eV among these 3 methods, or 12% of their mean size.", "The adsorption energy at the step's foot spans 0.919 eV among these 3 methods, or 25% of their mean size.", "Of descent by a hop and descent by exchange, descent by a hop is lower in PBEsol, r²SCAN+rVV10 and RPBE.", "They agree on the sign of each energy that more than one of them gives."], "rates_per_second": {"about": "At 25, 100, 250 and 400 °C, for crossing one copy of that saddle from the site that its barrier counts from, by transition-state theory with no tunnelling or recrossing. Every method takes PBEsol's prefactors, which treat the adatom alone, on a held slab, as a quantum harmonic oscillator. The prefactors haven't been checked against measurements, and an error of 0.1 eV in a barrier changes a rate 49-fold at 25 °C and 5.6-fold at 400 °C.", "hopping on the terrace": {"prefactor": "3.2e12, 3.2e12, 3.2e12, 3.2e12 (from vibrations of 4.0, 4.7 and 9.4 THz at the site, and 5.8 and 9.5 THz across the saddle)", "note": "The barrier is under 3 kT from 250 °C in PBEsol and RPBE, and from 400 °C in r²SCAN+rVV10. The motion is then no longer by separate hops, and the rate is only a scale.", "PBEsol": "2.0e10, 5.6e10, 1.8e11, 3.4e11", "r²SCAN+rVV10": "1.0e10, 3.3e10, 1.2e11, 2.5e11", "RPBE": "2.5e10, 6.6e10, 2.0e11, 3.7e11", "fastest_over_slowest": "2.4, 2, 1.6, 1.5"}, "hopping along the step's foot": {"prefactor": "2.3e12, 2.3e12, 2.3e12, 2.3e12 (from vibrations of 3.2, 5.9 and 8.4 THz at the site, and 7.7 and 8.7 THz across the saddle)", "PBEsol": "2.2e8, 1.4e9, 1.2e10, 3.9e10", "r²SCAN+rVV10": "2.8e8, 1.7e9, 1.4e10, 4.3e10", "RPBE": "6.4e8, 3.4e9, 2.2e10, 6.2e10", "fastest_over_slowest": "2.9, 2.3, 1.8, 1.6"}, "descending by a hop": {"prefactor": "3.3e12, 3.3e12, 3.3e12, 3.3e12 (from vibrations of 3.6, 4.9 and 9.3 THz at the site, and 5.8 and 8.6 THz across the saddle)", "PBEsol": "3.6e4, 1.4e6, 9.6e7, 9.8e8", "r²SCAN+rVV10": "7.4e3, 4.0e5, 3.8e7, 4.8e8", "RPBE": "2.0e5, 5.7e6, 2.5e8, 2.1e9", "fastest_over_slowest": "27, 14, 6.6, 4.3"}, "descending by exchange": {"prefactor": "3.2e12, 3.2e12, 3.2e12, 3.2e12 (assumed to be that for hopping on the terrace, so these rates may be tenfold off or more)", "PBEsol": "2.0e-2, 1.4e1, 2.6e4, 1.6e6", "r²SCAN+rVV10": "5.5e-1, 2.0e2, 1.7e5, 7.1e6", "RPBE": "1.3e1, 2.6e3, 1.1e6, 2.9e7", "fastest_over_slowest": "6.7e2, 1.8e2, 41, 18"}}, "sites_and_saddles_in_PBEsol": {"terrace site": {"nearest_neighbours_A": "2 Pt at 2.55, 1 Pt at 2.57", "distance_beyond_the_edge's_row_A": -3.91, "height_over_the_edge's_row_A": 2.16, "most_displaced_atom_of_the_slab": "Pt, by 0.08 Å", "adatom's_Bader_charge_e": 1.4, "adatom's_Hirshfeld_moment_muB": 0.0, "change_in_the_work_function_eV": -0.9, "atoms_around_the_adatom_A": "Mg 0.00 0.00 0.00; Pt -1.44 -0.37 -2.07; Pt 1.44 -0.37 -2.07; Pt 0.00 1.97 -1.65; Pt 0.00 -2.65 -2.47; Pt -2.78 1.94 -1.69; Pt 2.79 1.94 -1.69"}, "saddle on the terrace": {"energy_over_the_terrace_site_eV": 0.13, "nearest_neighbours_A": "1 Pt at 2.48, 1 Pt at 2.49", "distance_beyond_the_edge's_row_A": -3.42, "height_over_the_edge's_row_A": 2.17, "most_displaced_atom_of_the_slab": "Pt, by 0.12 Å", "adatom's_Bader_charge_e": 1.38, "adatom's_Hirshfeld_moment_muB": 0.0, "change_in_the_work_function_eV": -0.92, "adatom's_rough_share_of_the_motion_along_the_path": 0.94, "atoms_around_the_adatom_A": "Mg 0.00 0.00 0.00; Pt 0.72 1.54 -1.81; Pt -0.74 -0.87 -2.21; Pt -2.07 1.44 -1.69; Pt 2.06 -0.82 -2.11; Pt 0.69 -3.13 -2.58; Pt -0.72 3.77 -1.53; Pt 3.47 1.47 -1.80; Pt -3.49 -0.83 -2.19"}, "site at the brink": {"energy_over_the_terrace_site_eV": 0.071, "nearest_neighbours_A": "1 Pt at 2.53, 1 Pt at 2.54, 1 Pt at 2.62", "distance_beyond_the_edge's_row_A": -1.55, "height_over_the_edge's_row_A": 2.11, "most_displaced_atom_of_the_slab": "Pt, by 0.07 Å", "adatom's_Bader_charge_e": 1.36, "adatom's_Hirshfeld_moment_muB": 0.0, "change_in_the_work_function_eV": -0.93, "atoms_around_the_adatom_A": "Mg 0.00 0.00 0.00; Pt 1.45 -0.39 -2.04; Pt -1.45 -0.40 -2.04; Pt 0.00 1.94 -1.76; Pt 0.00 -2.67 -2.44; Pt 2.79 1.91 -1.78; Pt -2.79 1.91 -1.78"}, "saddle of the descent by a hop": {"energy_over_the_terrace_site_eV": 0.542, "nearest_neighbours_A": "2 Pt at 2.50", "distance_beyond_the_edge's_row_A": 0.92, "height_over_the_edge's_row_A": 1.86, "most_displaced_atom_of_the_slab": "Pt, by 0.13 Å", "adatom's_Bader_charge_e": 1.22, "adatom's_Hirshfeld_moment_muB": 0.0, "change_in_the_work_function_eV": -0.89, "adatom's_rough_share_of_the_motion_along_the_path": 0.97, "atoms_around_the_adatom_A": "Mg 0.00 0.00 0.00; Pt 1.49 -0.54 -1.93; Pt -1.49 -0.54 -1.93; Pt 0.00 -2.79 -2.26; Pt 0.00 0.94 -3.69; Pt 2.78 -2.85 -2.26; Pt -2.78 -2.85 -2.26"}, "saddle of the descent by exchange": {"energy_over_the_terrace_site_eV": 0.911, "nearest_neighbours_A": "1 Pt at 2.49, 2 Pt at 2.58", "distance_beyond_the_edge's_row_A": -0.66, "height_over_the_edge's_row_A": 1.48, "most_displaced_atom_of_the_slab": "Pt, by 1.32 Å, with its neighbours 1 Mg at 2.49, 2 Pt at 2.57, 2 Pt at 2.91 Å", "adatom's_Bader_charge_e": 1.47, "adatom's_Hirshfeld_moment_muB": 0.0, "change_in_the_work_function_eV": -0.53, "adatom's_rough_share_of_the_motion_along_the_path": 0.35, "atoms_around_the_adatom_A": "Mg 0.00 0.00 0.00; Pt 0.00 2.21 -1.13; Pt 1.43 -1.37 -1.65; Pt -1.43 -1.37 -1.65; Pt 2.63 0.98 -1.27; Pt -2.64 0.98 -1.27; Pt 0.00 0.05 -3.56; Pt 0.00 -3.64 -2.02"}, "site at the step's foot": {"energy_over_the_terrace_site_eV": -0.7, "nearest_neighbours_A": "1 Pt at 2.58, 2 Pt at 2.71, 2 Pt at 2.80", "distance_beyond_the_edge's_row_A": 2.5, "height_over_the_edge's_row_A": 0.08, "most_displaced_atom_of_the_slab": "Pt, by 0.15 Å", "adatom's_Bader_charge_e": 1.48, "adatom's_Hirshfeld_moment_muB": 0.0, "change_in_the_work_function_eV": -0.4, "atoms_around_the_adatom_A": "Mg 0.00 0.00 0.00; Pt 0.00 -0.95 -2.40; Pt -1.38 1.41 -1.85; Pt 1.39 1.41 -1.85; Pt -1.38 -2.38 -0.48; Pt 1.39 -2.38 -0.48; Pt -2.78 -0.88 -2.26; Pt 2.79 -0.88 -2.26; Pt 0.00 3.71 -1.54"}, "saddle along the step's foot": {"energy_over_the_terrace_site_eV": -0.463, "nearest_neighbours_A": "1 Pt at 2.49, 1 Pt at 2.52, 2 Pt at 2.81", "distance_beyond_the_edge's_row_A": 2.46, "height_over_the_edge's_row_A": 0.12, "most_displaced_atom_of_the_slab": "Pt, by 0.11 Å", "adatom's_Bader_charge_e": 1.47, "adatom's_Hirshfeld_moment_muB": 0.0, "change_in_the_work_function_eV": -0.45, "adatom's_rough_share_of_the_motion_along_the_path": 0.94, "atoms_around_the_adatom_A": "Mg 0.00 0.00 0.00; Pt 0.00 1.51 -1.98; Pt 0.00 -2.48 -0.47; Pt 1.39 -0.88 -2.28; Pt -1.39 -0.88 -2.28; Pt 2.77 1.45 -1.95; Pt -2.77 1.45 -1.95; Pt 2.78 -2.41 -0.51; Pt -2.78 -2.41 -0.51"}}, "clean_surface": {"work_function_eV": {"PBEsol": 5.6, "r²SCAN+rVV10": 5.59, "RPBE": 5.34}, "largest_Hirshfeld_moment_of_an_atom_muB": {"PBEsol": 0.0, "r²SCAN+rVV10": 0.35, "RPBE": 0.0}}, "free_atom": {"moment_muB": {"PBEsol": 0.0, "r²SCAN+rVV10": 0.0, "RPBE": 0.0}}, "notes_on_the_results": {"doubts": ["For the site at the brink, saddle of the descent by exchange, saddle along the step's foot and clean slab, the program warned in RPBE that it couldn't rule out a lower magnetic state.", "The clean slab is magnetic in r²SCAN+rVV10 (up to 0.35 μB on an atom), but not in PBEsol and RPBE. That magnetism may be an error of the functional, which its values then carry."]}, "run_times": ["r²SCAN+rVV10 relaxation of a bulk metal in the DFT code (1 atoms): 10 s on 8 vCPUs (AMD EPYC).", "r²SCAN+rVV10 relaxation of a clean slab (96 atoms): 3,255 s on 16 vCPUs (AMD EPYC).", "PBEsol relaxation of a bulk metal in the DFT code (1 atoms): 7 s on 8 vCPUs (AMD EPYC).", "PBEsol relaxation of a clean slab, 2 runs (96 atoms): 137 to 415 s each on 16 vCPUs (AMD EPYC).", "search for sites and paths on the learned potential PET-MAD-S v1.6.0 (97 atoms): 368 s on 8 vCPUs (AMD EPYC).", "PBEsol single points that steer the search in the DFT code, 4 runs (97 atoms): 11 to 24 s each on one H100.", "search for sites and paths on the learned potential PET-OMAD-S v1.0.0, corrected to the DFT points so far, 3 runs (97 atoms): 171 to 280 s each on 8 vCPUs (AMD EPYC, Intel Xeon).", "PBEsol points that settle a minimum, and its search for lower states, in the DFT code, 4 runs (97 atoms): 29 to 34 s each on one H100.", "PBEsol points that settle a saddle, and its search for lower states, in the DFT code, 4 runs (97 atoms): 33 to 38 s each on one H100.", "PBEsol single point of a clean slab, with the search for lower states, in the DFT code (96 atoms): 382 s on 16 vCPUs (AMD EPYC).", "PBEsol states of a free atom in the DFT code (1 atoms): 6 s on 8 vCPUs (AMD EPYC).", "PBEsol single points for the adatom's vibrations in the DFT code, 6 runs (97 atoms): 23 to 26 s each on one H100.", "r²SCAN+rVV10 single point of a clean slab, with the search for lower states, in the DFT code (96 atoms): 2,962 s on 16 vCPUs (AMD EPYC).", "r²SCAN+rVV10 states of a free atom in the DFT code (1 atoms): 65 s on 8 vCPUs (AMD EPYC).", "r²SCAN+rVV10 points that settle a minimum, and its search for lower states, in the DFT code, 3 runs (97 atoms): 62 to 83 s each on one H100.", "r²SCAN+rVV10 points that settle a saddle, and its search for lower states, in the DFT code, 4 runs (97 atoms): 71 to 280 s each on one H100.", "RPBE relaxation of a bulk metal in the DFT code (1 atoms): 8 s on 8 vCPUs (AMD EPYC).", "RPBE relaxation of a clean slab, 2 runs (96 atoms): 187 to 917 s each on 16 vCPUs (AMD EPYC).", "RPBE single point of a clean slab, with the search for lower states, in the DFT code (96 atoms): 1,098 s on 16 vCPUs (AMD EPYC).", "RPBE states of a free atom in the DFT code (1 atoms): 7 s on 8 vCPUs (AMD EPYC).", "RPBE points that settle a minimum, and its search for lower states, in the DFT code, 3 runs (97 atoms): 38 to 52 s each on one H100.", "RPBE points that settle a saddle, and its search for lower states, in the DFT code, 4 runs (97 atoms): 41 to 81 s each on one H100."]}